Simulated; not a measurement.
{"formula": "TlWBr6", "space_group": "C2/c", "property": "altermagnetism and spin splitting", "method": {"name": "r²SCAN+U+rVV10 (U = 3 eV on W)", "program": "dft", "known_error": "Its classing of a given order agreed with a second analysis for all 137 antiferromagnets in our tests, so it is as sure as the calculated order and structure."}, "notes": ["These values belong to the calculated collinear order, which may well not be the real one, and another order would have others.", "In the calculated order, spins are opposed in all of the W–W pairs at 6.71 Å and in none at 7.19 Å. The real crystal's pattern can be another.", "The values leave out spin–orbit coupling.", "The remaining notes are on the crystal's structure and ground state.", "The magnetic orders were compared without spin–orbit coupling, which is strong on W, and can change which is lowest.", "r²SCAN+U+rVV10 can choose the wrong magnetic order, or give one to a crystal that really has none."], "caution": "The crystal's structure or ground state is in some doubt; see the notes after the results.", "values": {"is_altermagnet": false, "largest_spin_moment_within_a_sphere_μB": 0.76, "best_other_order_less_best_altermagnet_meV_per_magnetic_atom": -2.8}, "structure": {"cell": {"a": 10.19, "b": 8.726, "c": 11.419, "beta": 95.18}, "sites": [["Tl", "4e", 0, 0.507, 0.25], ["W", "4c", 0.25, 0.25, 0], ["Br", "8f", 0.0282, 0.1722, 0.9174], ["Br", "8f", 0.1857, 0.2032, 0.206], ["Br", "8f", 0.1803, 0.4731, 0.5059]], "relaxed_in": "r²SCAN+U+rVV10 (U = 3 eV on W)", "starting_structure": "a calculated one from the Alexandria database"}, "ground_state": {"method": "r²SCAN+U+rVV10", "program": "dft", "energy_above_hull_meV_per_atom": 12, "magnetic_order": "antiferromagnetic", "kind_of_order_is_decided_in_this_method": false}, "notes_on_the_results": {"notes": ["It isn't an altermagnet, since a translation takes one spin's atoms to the other's, which makes the two spins' bands the same at every k-point. Of the orders that were searched, the best altermagnet lies 2.8 meV per W higher. That compares the best order of each sort on the structure and k-points of the search's rougher runs, and so leaves out what each gains by relaxing.", "The remaining notes are on the crystal's structure and ground state.", "The crystal's relaxation moved far from the starting structure.", "The magnetic order is undecided, since the lowest states are too close to rank with confidence.", "The gap depends on the order: in r²SCAN+U+rVV10 and on the same k-points, another state, with a net moment of 1.0 μB per formula unit, has a gap that is 0.43 eV narrower.", "The gap in r²SCAN+U+rVV10 may be too narrow, but a U on Mo or W can also open a gap in a crystal that is really a metal."]}}